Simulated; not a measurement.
{"material": "amorphous Ba₂Lu₂O₅ on GaN", "family": "amorphous insulators on GaN and silicon carbide", "design": {"channel": "GaN", "host": "Lu", "guest": "Ba", "share": 0.5, "nitrogen": 0}, "what": "one cell of amorphous Ba₂Lu₂O₅", "formula": "Ba20Lu20O50", "method": "Quenched from the melt with the learned potential PET-MAD, which also gave the vibrations, and relaxed with its cell in r²SCAN (our DFT code). The gap with vibrations is from one snapshot, so its difference from the gap at rest is noisy. A gap is at Γ. It passes over one filled level for every 20 anions, and up to as many empty ones that are spread over fewer than ten atoms. The optical permittivity is from r²SCAN in VASP.", "check_against_measurements": {"summary": "Barriers for holes were compared with 18 photoemission values from three groups, mostly of simple oxides on GaN. A change of insulator within one group's values was 0.63 eV off, against 1.03 eV for predicting no change, but among the metal oxides alone it was hardly better than predicting no change. Barriers for electrons failed the same check (1.6 eV off, no better than no change), and oxynitrides, the interface's own dipole and the other properties are unchecked.", "properties": {"barrier for holes": {"bar": "missed, with an error in a change of 0.63 eV, where 0.5 was allowed and predicting no change gives 1.03", "least_change_taken_as_resolved": "0.65 eV"}}, "failed": {"barrier for electrons": "an error in a change of 1.63 eV, against a bar of 0.50 and 1.60 for predicting no change"}}, "known_limit": "Against 12 measured cases on GaN and SiC, ten of this method's conduction edges were within about 0.8 eV, as often high as low. MgO's was about 3 eV too low, and that of an oxide of Al and Ti 1.5 eV too high. So a change in the barrier for electrons between insulators was no better than predicting none.", "caveats": ["By our own rule, a cell is partly crystallised if its cations' strongest Bragg peak is over half a perfect crystal's. Glassy ones have 0.15 to 0.4 of it, and some lie between.", "The hybrid's gaps of these glasses can miss those of real films by about 2 eV either way. Silica's is 9.9 eV against a measured 8.9 (Afanas'ev and Stesmans, 2000), and MgO's barriers on GaN are 2.3 eV for holes and 0.1 for electrons, against a measured 1.2 and 2.8 (Supardan and colleagues, 2019)."], "quench_ps": 13.8, "partly_crystallised": false, "density_g_cm3": 6.863, "optical_permittivity_zz": 3.506, "gap_ev": {"r2scan": 3.022, "hse06": 3.978, "dielectric_dependent_pbe0": 5.002, "dielectric_dependent_pbe0_with_vibrations": 5.045}, "cations": {"Ba": {"anions_around": 5.45, "median_bond_angstrom": 2.717}, "Lu": {"anions_around": 5.3, "median_bond_angstrom": 2.198}}, "largest_force_left_ev_angstrom": 0.038, "structure_from_learned_potential": {"lattice_angstrom": [[11.966, 0.0, 0.0], [0.0, 11.966, 0.0], [0.0, 0.0, 11.966]], "sites_fractional": [["Ba", 0.6208, 0.8226, 0.2055], ["Lu", 0.3414, 0.7972, 0.1068], ["Lu", 0.3809, 0.9732, 0.3024], ["Ba", 0.285, 0.0763, 0.9836], ["Lu", 0.0708, 0.09, 0.1981], ["Ba", 0.1195, 0.0341, 0.6396], ["Lu", 0.587, 0.102, 0.4303], ["Lu", 0.4895, 0.3543, 0.8975], ["O", 0.9297, 0.0208, 0.2793], ["Ba", 0.3892, 0.8463, 0.7837], ["O", 0.3152, 0.3749, 0.2817], ["O", 0.8878, 0.2277, 0.8378], ["Ba", 0.5705, 0.2991, 0.2155], ["Lu", 0.3114, 0.3436, 0.1034], ["O", 0.237, 0.2472, 0.5234], ["O", 0.043, 0.6954, 0.9963], ["O", 0.7254, 0.9666, 0.1034], ["Ba", 0.7289, 0.0857, 0.7196], ["O", 0.1442, 0.1602, 0.8259], ["Lu", 0.6343, 0.3565, 0.6727], ["Ba", 0.0186, 0.3707, 0.1446], ["O", 0.3136, 0.6213, 0.8251], ["Ba", 0.8197, 0.846, 0.9678], ["O", 0.0759, 0.9915, 0.0422], ["O", 0.8017, 0.3412, 0.6], ["Lu", 0.8974, 0.8602, 0.6891], ["Lu", 0.1914, 0.5886, 0.9537], ["O", 0.7007, 0.2152, 0.0766], ["Ba", 0.742, 0.5281, 0.4428], ["Lu", 0.7778, 0.3147, 0.9544], ["O", 0.7733, 0.671, 0.2639], ["Ba", 0.2092, 0.3583, 0.7687], ["O", 0.6399, 0.274, 0.8407], ["Ba", 0.4045, 0.5808, 0.2893], ["O", 0.4131, 0.9622, 0.1329], ["O", 0.0499, 0.6377, 0.4521], ["Lu", 0.9135, 0.573, 0.9349], ["Lu", 0.003, 0.1167, 0.9176], ["O", 0.187, 0.2266, 0.1166], ["Lu", 0.446, 0.5852, 0.9731], ["O", 0.2549, 0.8405, 0.9566], ["O", 0.7381, 0.876, 0.7718], ["O", 0.2123, 0.0413, 0.3015], ["O", 0.9169, 0.6857, 0.79], ["O", 0.4293, 0.3519, 0.7227], ["O", 0.7185, 0.162, 0.3253], ["O", 0.5933, 0.0158, 0.5823], ["O", 0.493, 0.7178, 0.6579], ["O", 0.5852, 0.2415, 0.5528], ["O", 0.3203, 0.4313, 0.9506], ["Lu", 0.8012, 0.1027, 0.1769], ["Ba", 0.897, 0.1631, 0.4467], ["O", 0.8317, 0.4463, 0.0735], ["Lu", 0.0867, 0.8526, 0.9371], ["O", 0.5362, 0.5209, 0.8328], ["O", 0.5494, 0.9387, 0.3626], ["O", 0.4357, 0.2427, 0.0396], ["Lu", 0.7051, 0.5551, 0.1339], ["Lu", 0.243, 0.2099, 0.3522], ["O", 0.9779, 0.9551, 0.8322], ["O", 0.4266, 0.1502, 0.3626], ["Ba", 0.4093, 0.1223, 0.6502], ["O", 0.8356, 0.7217, 0.564], ["O", 0.8948, 0.0076, 0.5915], ["O", 0.3191, 0.5442, 0.5362], ["O", 0.5861, 0.5018, 0.5876], ["O", 0.9402, 0.1815, 0.0826], ["O", 0.8126, 0.4582, 0.829], ["O", 0.495, 0.736, 0.051], ["O", 0.04, 0.4669, 0.6518], ["Ba", 0.6956, 0.6487, 0.7673], ["Ba", 0.2466, 0.7611, 0.5099], ["O", 0.6047, 0.4963, 0.29], ["O", 0.4374, 0.0477, 0.837], ["O", 0.5478, 0.4655, 0.058], ["Ba", 0.1373, 0.4473, 0.4605], ["Ba", 0.5655, 0.0681, 0.996], ["Ba", 0.4309, 0.3644, 0.4823], ["Lu", 0.9916, 0.6441, 0.6231], ["Ba", 0.6198, 0.8241, 0.537], ["O", 0.0682, 0.8034, 0.637], ["O", 0.7565, 0.6544, 0.9941], ["O", 0.2993, 0.6121, 0.0947], ["O", 0.0651, 0.4646, 0.9365], ["Ba", 0.9275, 0.7875, 0.361], ["O", 0.3444, 0.7926, 0.2905], ["O", 0.0646, 0.2422, 0.3229], ["Lu", 0.9134, 0.3677, 0.7258], ["Lu", 0.4283, 0.5595, 0.6847], ["O", 0.2968, 0.9378, 0.6115]]}, "structure_after_r2scan": {"lattice_angstrom": [[12.171, -0.11, 0.203], [-0.11, 12.042, 0.168], [0.203, 0.168, 11.639]], "sites_fractional": [["Ba", 0.6154, 0.8203, 0.2052], ["Lu", 0.3386, 0.7971, 0.1119], ["Lu", 0.3722, 0.9716, 0.3093], ["Ba", 0.2859, 0.0792, 0.9769], ["Lu", 0.0697, 0.0835, 0.2034], ["Ba", 0.1171, 0.0451, 0.6242], ["Lu", 0.5782, 0.0967, 0.4323], ["Lu", 0.4925, 0.3629, 0.8963], ["O", 0.9243, 0.0147, 0.282], ["Ba", 0.4216, 0.8468, 0.799], ["O", 0.3143, 0.3734, 0.2895], ["O", 0.8876, 0.2242, 0.8367], ["Ba", 0.5745, 0.3054, 0.2181], ["Lu", 0.3108, 0.3417, 0.1099], ["O", 0.2292, 0.2417, 0.5317], ["O", 0.0516, 0.6983, 0.9939], ["O", 0.7265, 0.9664, 0.0985], ["Ba", 0.7095, 0.0731, 0.7327], ["O", 0.1445, 0.1649, 0.8239], ["Lu", 0.6391, 0.3555, 0.6597], ["Ba", 0.0167, 0.3638, 0.1439], ["O", 0.3162, 0.6288, 0.8229], ["Ba", 0.8321, 0.8426, 0.9735], ["O", 0.0784, 0.9872, 0.0407], ["O", 0.8052, 0.3481, 0.5872], ["Lu", 0.8998, 0.8602, 0.6817], ["Lu", 0.198, 0.5924, 0.9587], ["O", 0.7056, 0.2159, 0.0788], ["Ba", 0.757, 0.5367, 0.4331], ["Lu", 0.7799, 0.318, 0.9505], ["O", 0.7692, 0.6834, 0.2497], ["Ba", 0.2086, 0.3679, 0.7712], ["O", 0.6439, 0.2911, 0.8382], ["Ba", 0.4063, 0.582, 0.3066], ["O", 0.3998, 0.9663, 0.1352], ["O", 0.9905, 0.5911, 0.4299], ["Lu", 0.9262, 0.574, 0.9293], ["Lu", 0.003, 0.1116, 0.913], ["O", 0.1929, 0.2182, 0.1265], ["Lu", 0.4469, 0.5882, 0.9792], ["O", 0.2632, 0.8476, 0.9578], ["O", 0.7428, 0.8658, 0.7747], ["O", 0.2037, 0.0349, 0.3194], ["O", 0.9299, 0.6898, 0.783], ["O", 0.428, 0.3537, 0.7246], ["O", 0.7131, 0.1541, 0.3249], ["O", 0.5815, 0.0067, 0.5903], ["O", 0.4682, 0.7277, 0.6273], ["O", 0.5837, 0.2372, 0.55], ["O", 0.3235, 0.4393, 0.9572], ["Lu", 0.8023, 0.0983, 0.1764], ["Ba", 0.8831, 0.1676, 0.4489], ["O", 0.8331, 0.4454, 0.0751], ["Lu", 0.0992, 0.8545, 0.9282], ["O", 0.5309, 0.5347, 0.8295], ["O", 0.54, 0.9375, 0.3612], ["O", 0.4376, 0.2495, 0.0437], ["Lu", 0.7084, 0.5563, 0.1289], ["Lu", 0.2381, 0.2057, 0.3554], ["O", 0.9886, 0.9519, 0.8218], ["O", 0.4188, 0.1456, 0.3704], ["Ba", 0.4037, 0.1222, 0.6605], ["O", 0.8257, 0.7197, 0.5641], ["O", 0.8841, 0.0155, 0.5969], ["O", 0.3185, 0.5392, 0.5318], ["O", 0.5894, 0.5063, 0.5869], ["O", 0.9475, 0.1753, 0.0839], ["O", 0.83, 0.4608, 0.822], ["O", 0.4912, 0.745, 0.0453], ["O", 0.0458, 0.4672, 0.6532], ["Ba", 0.707, 0.643, 0.7666], ["Ba", 0.266, 0.7689, 0.5375], ["O", 0.6062, 0.5001, 0.2895], ["O", 0.4653, 0.0507, 0.8426], ["O", 0.5547, 0.4719, 0.0554], ["Ba", 0.1327, 0.4438, 0.452], ["Ba", 0.5596, 0.0725, 0.02], ["Ba", 0.424, 0.3575, 0.4895], ["Lu", 0.9807, 0.6384, 0.6073], ["Ba", 0.6263, 0.8218, 0.5317], ["O", 0.0528, 0.7979, 0.5819], ["O", 0.7676, 0.6512, 0.9825], ["O", 0.2986, 0.6164, 0.1041], ["O", 0.0734, 0.4678, 0.9445], ["Ba", 0.9342, 0.7877, 0.3534], ["O", 0.3406, 0.7917, 0.3017], ["O", 0.0617, 0.236, 0.3292], ["Lu", 0.9162, 0.3619, 0.7147], ["Lu", 0.4314, 0.5636, 0.6784], ["O", 0.2838, 0.9392, 0.6576]]}, "run_times": ["r²SCAN and HSE06 on the channel's crystal in our DFT code (4 atoms): 11 s on 16 vCPUs (Intel Xeon).", "melt, quench and vibrations of the glass with PET-MAD, 6 runs (90 atoms): 1,459 to 2,701 s each on 4 vCPUs (AMD EPYC).", "r²SCAN relaxation of the glass in our DFT code, 6 runs (90 atoms): 147 to 677 s each on 16 vCPUs (AMD EPYC, Intel Xeon).", "levels of the glass in our DFT code, once with HSE06 and twice with dielectric-dependent PBE0, 6 runs (90 atoms): 462 to 1,016 s each on 16 vCPUs (AMD EPYC, Intel Xeon).", "melt and quench of the insulator on the channel with PET-MAD, 10 runs (276 atoms): 1,076 to 1,989 s each on 16 vCPUs (AMD EPYC).", "r²SCAN relaxation of the stack in our DFT code, 10 runs (366 atoms): 608 to 1,109 s each on 16 vCPUs (AMD EPYC, Intel Xeon)."]}